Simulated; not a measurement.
{"formula": "Sc4Pd3Au2", "space_group": "C2/m", "property": "plasma frequency and Fermi velocity", "method": {"name": "r²SCAN", "program": "The DFT code and BoltzTraP2 26.3.1", "known_error": "In our tests on 28 metals, its plasma frequencies missed the measured ones by 13% in the median and were mostly too high, most of all in the magnets Fe and FeSn, at 1.7 and 2.6 times the measured."}, "notes": ["BoltzTraP2 interpolated the bands from 2684 irreducible k-points. The sums over the Fermi surface are at 300 K, without spin–orbit coupling. The plasma frequency is Drude's, unscreened. All electrons are taken to have one mean free path λ, which isn't calculated. Correlations that make electrons heavier are left out."], "structure": {"cell": {"a": 8.703, "b": 4.394, "c": 8.622, "beta": 99.49}, "sites": [["Sc", "4i", 0.042, 0, 0.3408], ["Sc", "4i", 0.3497, 0, 0.115], ["Pd", "2a", 0, 0, 0], ["Pd", "4i", 0.3443, 0, 0.4436], ["Au", "4i", 0.3043, 0, 0.782]], "relaxed_in": "r²SCAN", "starting_structure": "a calculated one from the Alexandria database"}, "values": {"plasma_frequency_eV": 3.69, "rms_fermi_velocity_1e5_m_per_s": 4.14, "resistivity_times_mean_free_path_1e-16_ohm_m2": 16.1, "lowest_plasma_frequency_eV": 3.48, "highest_plasma_frequency_eV": 3.88, "resistivity_times_mean_free_path_along_best_axis_1e-16_ohm_m2": 14.6, "resistivity_times_mean_free_path_along_worst_axis_1e-16_ohm_m2": 17.9}, "ground_state": {"method": "r²SCAN", "program": "dft", "energy_above_hull_meV_per_atom": 80, "magnetic_order": "none"}, "notes_on_the_results": {"notes": ["The plasma frequency is 3.88 eV along b, 3.70 at 19° from [101] and 3.48 at 19° from [10−1], with a root mean square of 3.69. On their own k-mesh, these sums have 0.55 states per eV and atom at the Fermi level.", "The resistivity times λ is 14.6 × 10⁻¹⁶ Ω m² along b, 16.1 at 18° from [101] and 17.9 at 17° from [10−1], with a harmonic mean of 16.1."]}, "run_times": {"this_property": ["r²SCAN single point with band energies, 8 runs (9 atoms, 300 k-points): from 9 s (bands at 148 k-points) to 43 s (bands at 352 k-points) on 16 vCPUs, summing to 3.2 min.", "BoltzTraP2, band interpolation and Boltzmann transport, 4 runs (9 atoms, 5 bands): from 3 s (352 irreducible k-points) to 38 s (2,684 irreducible k-points) on 4 vCPUs (AMD EPYC), summing to 53 s.", "Together these used 55 vCPU-minutes."]}}